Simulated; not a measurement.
{"formula": "Cr3SnS8", "space_group": "R-3m", "property": "band gap", "method": {"name": "HSE06, without phonons or spin–orbit coupling", "program": "dft", "known_error": "In our tests HSE06 left no gap in two magnets that are measured to have one of about 1 eV or more."}, "notes": ["The calculation keeps the crystal's symmetry, so it could miss a gap that needs orbitals or charges to order, or atoms to pair.", "The remaining notes are on the crystal's structure and ground state.", "Without a U, r²SCAN can turn an insulating sulfide or selenide with moments into a metal, as r²SCAN did GaV₄S₈ in our tests, though most such metals had no gap in HSE06 either.", "r²SCAN can give a metal moments that are too large, or that the real one lacks, and can choose the wrong order."], "caution": "The crystal's structure or ground state is in some doubt; see the notes after the results.", "structure": {"cell": {"a": 6.753, "c": 18.147}, "sites": [["Cr", "9d", 0.5, 0, 0.5], ["Sn", "3a", 0, 0, 0], ["S", "6c", 0, 0, 0.2407], ["S", "18h", 0.1675, 0.8325, 0.5754]], "relaxed_in": "r²SCAN", "starting_structure": "a calculated one from the Materials Project"}, "values": {"band_gap_eV": 0.0}, "ground_state": {"method": "r²SCAN", "program": "dft", "energy_above_hull_meV_per_atom": 138, "band_gap_eV": 0.0, "band_gap_with_spin_orbit_eV": 0.0, "magnetic_order": "ferromagnetic", "kind_of_order_is_decided_in_this_method": false}, "notes_on_the_results": {"notes": ["It isn't counted as a half-metal in HSE06: the minority spin has a gap of 0.67 eV, but the Fermi level lies at or beyond its lower edge.", "The remaining notes are on the crystal's structure and ground state.", "The magnetic order is undecided, since the lowest states are too close to rank with confidence."]}, "run_times": {"this_property": ["HSE06 single point with band energies, 2 runs (12 atoms, 4×4×4 k-mesh, bands at 4 k-points, spin-polarised): 53 to 61 s each on 16 vCPUs (AMD EPYC).", "PBEsol+U single point, 6 runs (12 atoms, 16 k-points, spin-polarised): 6 to 9 s each on 4 vCPUs (AMD EPYC), summing to 45 s.", "PBEsol+U search for the lowest filling of the orbitals (12 atoms, 16 k-points, spin-polarised, light settings): 5 s on 4 vCPUs (AMD EPYC).", "Together these used 34 vCPU-minutes."]}}